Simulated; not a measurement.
{"formula": "V2FePt2", "space_group": "C2/m", "property": "magnetic ground state among collinear orders", "method": {"name": "r²SCAN", "program": "dft", "known_error": "On metals of V to Ni other than oxides and halides in our tests, it told rightly whether a magnet has a net moment or is an antiferromagnet in 82 of 96, made strong magnets' net moments 14% too large on average, and gave moments to 13 of 22 that have no magnetic order. Its competing phases and elements may have used any of our builds. Put on one zero, their energies agreed within 0.13 meV per atom in nine of ten, but about one magnetic run in fifty ended in another state."}, "notes": ["The moments are spins alone, and a site's is that within a sphere whose radius is about 0.4 of its atom's shortest bond.", "The values with spin–orbit coupling rest on a further run, with no atom moved and the spins started along c. All the others leave it out.", "The polarisation is averaged over about 0.1 eV.", "Moments that are too large can reverse the polarisation's sign, as they do in iron.", "r²SCAN puts the magnetic metals Cr, Fe and Co too low in energy beside many of their compounds, so one that has been made can seem unstable, most of all where that element is among its competing phases.", "In our tests r²SCAN made most magnetic metals' net moments too large, a few by over half. A weak moment can be several times too large, and even a large one may not be real."], "caution": "Some of these results are doubtful; see the notes after them.", "structure": {"cell": {"a": 8.454, "b": 3.831, "c": 5.964, "beta": 133.24}, "sites": [["V", "4i", 0.413, 0, 0.2122], ["Fe", "2a", 0, 0, 0], ["Pt", "4i", 0.2081, 0, 0.622]], "relaxed_in": "r²SCAN", "starting_structure": "a calculated one from the Alexandria database"}, "values": {"magnetic_order": "ferrimagnetic", "kind_of_order_is_decided_in_this_method": true, "net_moment_μB_per_formula_unit": 0.46, "magnetisation_T": 0.076, "site_moments_μB": {"V": 1.46, "Fe": -2.89, "Pt": -0.05}, "spin_polarisation_at_fermi_level_percent": 36, "with_spin_orbit": {"sizes_of_spin_moments_μB": {"V": 1.43, "Fe": 2.89}, "net_spin_moment_μB_per_formula_unit": 0.38}, "without_it_on_the_same_k_points": {"sizes_of_spin_moments_μB": {"V": 1.47, "Fe": 2.89}, "net_spin_moment_μB_per_formula_unit": 0.47}, "list_of_orders": [{"order": "the ground state's order (spins opposed in none of the V–V pairs at 2.65 Å, all of the Fe–V pairs at 2.66 Å and all at 2.78 Å)", "energy_meV_per_magnetic_atom": 0}, {"order": "spins opposed in all of the V–V pairs at 2.65 Å, all of the Fe–V pairs at 2.66 Å and all at 2.78 Å", "energy_meV_per_magnetic_atom": 22}, {"order": "spins opposed in none of the V–V pairs at 2.65 Å, half of the Fe–V pairs at 2.66 Å and none at 2.78 Å", "energy_meV_per_magnetic_atom": 46}]}, "ground_state": {"method": "r²SCAN", "program": "dft", "energy_above_hull_meV_per_atom": 129}, "notes_on_the_results": {"notes": ["By their coarse meshes of k-points, the list's energies can be several meV off.", "Spins are opposed in all of the Fe–V pairs at 2.66 Å and in all at 2.78 Å.", "This is the lowest state found from 14 collinear starts. The list's distances and energies, per V or Fe atom, are from rougher runs with fewer k-points, on the structure relaxed from parallel spins. Some spins of a parallel start turned over by themselves, so there is no relaxed parallel state to compare with. The list leaves out further states, from +51 up."]}}